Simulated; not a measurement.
{"formula": "LiAgV2O4F4", "space_group": "P2/c", "property": "Seebeck coefficient against doping and temperature", "of": {"carriers": "holes"}, "method": {"name": "Boltzmann equation at a constant relaxation time, on HSE06's bands with spin–orbit coupling, as our own script fitted them to its levels and r²SCAN's", "program": "The DFT code and BoltzTraP2 26.3.1", "known_error": "In our only tests with gaps over 1 eV in r²SCAN, on three oxides and TiCoSb, whose gaps reach 2.2 eV, it fell short of all 14 measured coefficients, typically by a third. Our checks add no k-points between the lines that a note describes, so a value can occasionally be off by several times what they show, above all where many bands cross near an edge, as in a supercell."}, "notes": ["Each mass is that of one parabolic band with as many holes and the same conductivity or Seebeck coefficient.", "The values without an axis are for grains of all orientations side by side. In so low a symmetry the axes are the conductivity's principal ones, which are found anew at each doping and temperature.", "While one sign of carrier conducts, the coefficient depends on how the relaxation time changes with energy, and not on its length. The second set of values has scattering in proportion to the density of states, which in doped crystals missed measurements by more, nearly always falling short, and sometimes had the wrong sign.", "Doping only moves the Fermi level in the static crystal's bands, which is crude at 10²¹ per cm³. Phonon drag and polarons are left out, and whether the crystal can be so doped or so heated isn't calculated.", "The remaining notes are on the crystal's structure and ground state.", "r²SCAN puts Cu's and Ag's filled d levels too high, so such a compound's gap is typically 0.8 to 1.5 eV too narrow, and can close."], "caution": "Some of these results are doubtful; see the notes after them.", "values": {"net_doping_per_cm3": [1e+18, 1e+19, 1e+20, 1e+21], "seebeck_coefficient_microvolt_per_K": {"300 K": [817, 619, 420, 222], "600 K": [878, 679, 481, 283], "900 K": [912, 713, 515, 317]}, "seebeck_coefficient_with_scattering_by_density_of_states_microvolt_per_K": {"300 K": [844, 646, 448, 251], "600 K": [929, 730, 532, 335], "900 K": [958, 760, 561, 362]}, "seebeck_coefficient_by_axis_microvolt_per_K": {"best conducting": {"300 K": [832, 633, 435, 236], "600 K": [890, 692, 493, 296], "900 K": [921, 722, 524, 326]}, "second": {"300 K": [786, 588, 389, 189], "600 K": [846, 648, 449, 252], "900 K": [890, 691, 493, 296]}, "third": {"300 K": [836, 638, 440, 240], "600 K": [863, 664, 466, 265], "900 K": [874, 675, 477, 276]}}, "conductivity_over_relaxation_time_1e18_per_ohm_m_s": {"300 K": [0.00084, 0.0084, 0.083, 0.77], "600 K": [0.00059, 0.0059, 0.059, 0.57], "900 K": [0.00054, 0.0054, 0.054, 0.53]}, "conductivity_over_relaxation_time_by_axis_1e18_per_ohm_m_s": {"best conducting": {"300 K": [0.0016, 0.016, 0.16, 1.5], "600 K": [0.0012, 0.012, 0.12, 1.2], "900 K": [0.0012, 0.012, 0.12, 1.2]}, "second": {"300 K": [0.00082, 0.0082, 0.081, 0.71], "600 K": [0.00045, 0.0045, 0.045, 0.42], "900 K": [0.00036, 0.0036, 0.036, 0.35]}, "third": {"300 K": [0.00012, 0.0012, 0.012, 0.12], "600 K": [9e-05, 0.0009, 0.009, 0.087], "900 K": [7.2e-05, 0.00072, 0.0072, 0.07]}}, "fermi_level_below_the_valence_band_top_eV": {"300 K": [-0.21, -0.15, -0.09, -0.03], "600 K": [-0.45, -0.33, -0.21, -0.09], "900 K": [-0.7, -0.52, -0.34, -0.16]}, "conductivity_mass_in_electron_masses": {"300 K": [34, 34, 34, 36], "600 K": [48, 48, 48, 50], "900 K": [52, 52, 52, 53]}, "seebeck_mass_in_electron_masses": {"300 K": [12, 12, 12, 12], "600 K": [9.8, 9.8, 9.8, 9.6], "900 K": [8.5, 8.5, 8.5, 8.4]}, "highest_power_factor_over_relaxation_time_1e10_W_per_m_K2_s": {"300 K": 3.8, "600 K": 4.6, "900 K": 5.4}, "doping_at_that_power_factor_per_cm3": {"300 K": 1e+21, "600 K": 1e+21, "900 K": 1e+21}, "seebeck_coefficient_at_that_power_factor_microvolt_per_K": {"300 K": 222, "600 K": 283, "900 K": 317}, "gap_of_these_bands_eV": 3.12}, "structure": {"cell": {"a": 9.859, "b": 5.718, "c": 4.856, "beta": 91.04}, "sites": [["Li", "2e", 0, 0.162, 0.25], ["Ag", "2f", 0.5, 0.1863, 0.25], ["V", "4g", 0.2477, 0.3312, 0.7483], ["O", "4g", 0.3255, 0.4057, 0.4394], ["O", "4g", 0.3514, 0.1404, 0.8755], ["F", "4g", 0.1147, 0.1408, 0.5987], ["F", "4g", 0.1237, 0.3753, 0.0502]], "relaxed_in": "r²SCAN", "starting_structure": "a measured one from the Crystallography Open Database"}, "ground_state": {"method": "r²SCAN", "program": "dft", "energy_above_hull_meV_per_atom": 0, "magnetic_order": "none"}, "notes_on_the_results": {"notes": ["The holes are so heavy that they may hop rather than move in bands, which the calculation assumes.", "The bands are r²SCAN's, corrected by a fit to HSE06's own levels at 38 k-points. Near the edges the fit misses a point that is left out of it by about 2 meV, on average.", "The bands have a gap of 3.12 eV, against a gap of 1.96 eV in r²SCAN with spin–orbit coupling.", "Within 0.3 eV of their top, the valence bands have maxima at a point near k = (0, 0.28, 0.15) (one valley), at the zone-boundary point k = (0, 0, 0.5) (one valley, 0.05 eV lower), at the zone-boundary point k = (0.5, 0.5, 0) (one valley, 0.06 eV lower) and at the zone-boundary point k = (0.5, 0.5, −0.5) (one valley, 0.16 eV lower). Here k is in the reciprocal axes of the conventional cell. Valleys with a barrier of under 15 meV between them count as one. Where two bands cross, the interpolation can make the crossing look like a valley.", "The sums count the calculated bands' states within 1.2 eV of the band edges, with BoltzTraP2's limit on the Fermi function's argument (fd._FD_XMAX) set to 60. For the second set, our script finds the mean squared velocity at each energy in bins of 0.005 meV, on up to eight randomly shifted k-meshes.", "BoltzTraP2 interpolated the bands from 248 k-points that symmetry leaves distinct, and misses further points near the edges by about 1 meV. The crystal's lattice planes lie up to 9.9 Å apart, so each k-point near a band edge was put on a line of 12 across the zone, at right angles to those planes. As a check, the sums were repeated with lines of half as many, and with a Fourier series that is smoother from one line to the next, each time with other random shifts. That changes the given tables of Seebeck coefficients and conductivities by 2% or less, with a coefficient's size taken as at least 86 μV/K and at most 500.", "The highest power factor is sought among the dopings of 10¹⁷ to 10²¹ per cm³ that give the coefficient the carriers' own sign, and leave the Fermi level within 0.5 eV of the gap. At 300, 600 and 900 K it is still rising at one of those limits."]}, "run_times": {"this_property": ["r²SCAN+SOC single point with band energies, 4 runs (24 atoms, 36 k-points): from 29 s (bands at 8 k-points) to 47 s (bands at 60 k-points) on 16 vCPUs (Intel Xeon), summing to 2.5 min.", "Gaussian-process model of a hybrid's correction to the bands, 3 runs: 1 to 2 s each on 4 vCPUs (AMD EPYC), summing to 5 s.", "HSE06+SOC single point with band energies, 4 runs (24 atoms, 18 k-points, light settings): from 70 s (bands at 6 k-points) to 1.7 min (bands at 9 k-points) on 32 vCPUs (Intel Xeon), summing to 5.7 min.", "r²SCAN+SOC single point with band energies, 3 runs (24 atoms, 36 k-points): from 73 s (bands at 63 k-points) to 2.2 min (bands at 62 k-points) on 16 vCPUs (Intel Xeon), summing to 5.2 min.", "BoltzTraP2, band interpolation and Boltzmann transport, 3 runs (24 atoms, 18 bands): from 18 s to 23 s (both of those: 248 irreducible k-points) on 4 vCPUs, summing to 60 s.", "BoltzTraP2, band interpolation and search for valleys (24 atoms, 18 bands, 66 irreducible k-points): 2 s on 4 vCPUs (Intel Xeon).", "Together these used 5.2 vCPU-hours."]}}